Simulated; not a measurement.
{"formula": "NaPtIn5", "space_group": "P4/mmm", "property": "optical response and colour of a metal", "method": {"name": "r²SCAN", "program": "dft", "known_error": "In our tests on 21 metals, its reflectance near 633 nm missed the measured one by 4 percentage points in the median, but by 19 to 28 in copper, TiN and AuAl₂, and in an earlier test by 38 in VN."}, "notes": ["The spectrum is that of independent particles, without local fields or spin–orbit coupling. The free electrons' damping isn't calculated, but taken as 0.1 eV. The transitions between bands are smeared by 0.1 eV, and their lifetimes, which would smooth peaks and dips, are left out.", "A reflectance is a flat surface's at normal incidence, and the colour is that of its mirror reflection in daylight. They and ε are means over polarisations. The film is free-standing and has that mean ε, and the sunlight is AM1.5G. The sphere is far smaller than the wavelength, and a value for a range is a mean over photon energy. The dip is the lowest clear local minimum from 390 to 750 nm, and its place is only rough.", "The lowest plasmon is taken as the first energy at which ε₁ rises through zero with an ε₂ under 2, or under 5 if that zero is sharp. The strongest peak of energy loss can lie far higher. Over 8 eV ε₁ often grazes zero, so the plasmon can be many eV wide, and another zero could have counted. Its energy hasn't been tested against measurement."], "values": {"unscreened_plasma_energy_of_free_electrons_eV": 6.15, "polarisation_of_plasmon_and_onset": "none, as they are those of the mean ε", "lowest_plasmon_eV": 11.88, "interband_onset_eV": null, "reflectance_percent": {"450 nm": 70, "550 nm": 78, "633 nm": 76, "650 nm": 75}, "permittivity_at_633_nm": {"ε1": -23, "ε2": 26}, "dip_in_reflectance": {"wavelength_nm": 410, "reflectance_percent": 66}, "interband_ε2": {"0.5 eV": 52, "0.75 eV": 60, "1 eV": 48, "1.25 eV": 43, "1.5 eV": 35, "2 eV": 24, "3 eV": 10, "5 eV": 3.9}, "plasmonic_quality_−ε1/ε2_at_633_nm": 0.88, "colour_CIELAB": {"L*": 90, "a*": -3, "b*": 6, "C*": 6}, "sunlight_absorbed_by_an_opaque_piece_percent": 25, "daylight_through_a_10_nm_film_percent": 19, "width_of_hyperbolic_range_eV": 0.0, "absorption_of_a_small_sphere_in_water_um2_per_um3": {"400 to 700 nm": 13, "700 to 1350 nm": 3.0}, "mean_interband_ε2_from_800_to_2500_nm": 47}, "structure": {"cell": {"a": 4.689, "c": 7.464}, "sites": [["Na", "1a", 0, 0, 0], ["Pt", "1b", 0, 0, 0.5], ["In", "1c", 0.5, 0.5, 0], ["In", "4i", 0, 0.5, 0.2941]], "relaxed_in": "r²SCAN", "starting_structure": "a calculated one from the Alexandria database"}, "ground_state": {"method": "r²SCAN", "program": "dft", "energy_above_hull_meV_per_atom": 33, "magnetic_order": "none"}, "notes_on_the_results": {"notes": ["The free electrons' plasma energy is 6.15 eV (6.1 across c and 6.2 along c). With the transitions between bands, the lowest plasmon lies at 11.88 eV, where the mean ε₁ rises through zero and ε₂, with the free electrons' part, is 0.48.", "The mean ε₂ of the transitions between bands is already over 1 at 0.3 eV, the lowest energy that is looked at, so no onset is given. A clear window, in which it stays under 1 just above the plasmon, is looked for only where the plasmon lies under 5 eV.", "At 633 nm, depending on the polarisation, it reflects 75% across c and 78% along c, a contrast of 3 points.", "The absorption of a small sphere of it in water has no strong, clear peak between 0.5 and 5 eV, but rises to 140 μm² per μm³ by 5 eV. The sphere's plasmon needs ε₁ near −3.5 and a small ε₂."]}, "run_times": {"this_property": ["r²SCAN single point with independent-particle optics (7 atoms, 384 k-points, 192-point k-mesh for the optics, 100 bands, k·p interpolation between the k-points): 81 s on 4 vCPUs (Intel Xeon)."]}}